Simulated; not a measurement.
{"series": "Dopants on 1.56% of the As sites of GaAlAs₂ (3.4×10²⁰ cm⁻³)", "what_changes": "the dopant", "about": "These values are gathered from the members' own records, and the series may have further members that aren't given here. A pair of members is compared in the methods that have both. The methods disagree on it if two put it in opposite orders, each by more than any stated margin, and it's otherwise too close to tell if one is within that margin. Signs are counted likewise. A percentage is null where the mean size is within the margin. Agreement between methods doesn't show that they're right.", "quantities": [{"quantity": "free electrons for each dopant, with holes negative", "methods_and_checks": ["Plane-wave PAW calculations in VASP 6.6.1 (our patched build) of ordered supercells with the undoped lattice, on r²SCAN's structures (with rVV10 in a layered host), with no spin–orbit coupling. Our own script unfolds their bands onto the host's."], "members": [{"member": "C", "r²SCAN": -1.0, "TASK": -1.0, "LAK": -1.0}, {"member": "O", "note": "Another site or form lies close, and the other methods might prefer it. In r²SCAN, TASK and LAK it has a moment. In r²SCAN a band edge isn't well defined. In TASK and LAK other states lie between the host's edges, so the cell's own gap is narrower.", "r²SCAN": 0.0, "TASK": 0.0, "LAK": 0.0}, {"member": "Si", "r²SCAN": -1.0, "TASK": -1.0, "LAK": -1.0}, {"member": "S", "r²SCAN": 1.0, "TASK": 1.0, "LAK": 1.0}, {"member": "Se", "r²SCAN": 1.0, "TASK": 1.0, "LAK": 1.0}, {"member": "Te", "r²SCAN": 1.0, "TASK": 1.0, "LAK": 1.0}], "agreement": {"margin": 0.15, "all methods": {"on_each_member's_sign": {"agree": 5, "disagree": 0, "too_close_to_tell": 1}, "on_each_pair's_order": {"agree": 11, "disagree": 0, "too_close_to_tell": 4}}, "TASK against r²SCAN": {"on_each_member's_sign": {"agree": 5, "disagree": 0, "too_close_to_tell": 1}, "on_each_pair's_order": {"agree": 11, "disagree": 0, "too_close_to_tell": 4}, "mean_difference": 0.0, "mean_absolute_difference_as_percent_of_the_mean_size": 0.0, "mean_absolute_difference_in_changes_between_members_as_percent_of_their_mean_size": 0.0}, "LAK against r²SCAN": {"on_each_member's_sign": {"agree": 5, "disagree": 0, "too_close_to_tell": 1}, "on_each_pair's_order": {"agree": 11, "disagree": 0, "too_close_to_tell": 4}, "mean_difference": 0.0, "mean_absolute_difference_as_percent_of_the_mean_size": 0.0, "mean_absolute_difference_in_changes_between_members_as_percent_of_their_mean_size": 0.0}}}, {"quantity": "the change in the gap between the host's band edges, at the undoped lattice, in eV", "methods_and_checks": ["Plane-wave PAW calculations in VASP 6.6.1 (our patched build) of ordered supercells with the undoped lattice, on r²SCAN's structures (with rVV10 in a layered host), with no spin–orbit coupling. Our own script unfolds their bands onto the host's. None of these functionals has the carriers' dynamical screening, which narrows a real doped crystal's gap, and only the hybrid has part of their exchange. The gap's narrowing by carriers missed our check: for Si in β-Ga₂O₃ and Zn in GaAs, HSE06 gave only about 12% of that inferred from measurements, and the meta-GGAs about 5%. For 11 isovalent dopants in tetrahedral hosts and In₂O₃, HSE06's change of gap, with the lattice free, always had the measured sign, and a median error of 0.02 eV, or 18% (15 to 34% in the meta-GGAs). It missed our check on the differences between one host's dopants. The array's shape matters. For 147 dopants in two shapes of cell, scaled to one concentration, r²SCAN's change of gap differed by a median of 0.012 eV (28% of it), and for one in ten by over 0.04 eV, or more than its own size. The edges are the host's own, at Γ and at R, and each is the mean of any states that the dopant splits, at one k-point of the cell. Its own states, a split-off one or another valley may lie further into the gap."], "members": [{"member": "C", "r²SCAN": -0.021, "TASK": -0.023, "LAK": -0.025}, {"member": "O", "note": "Another site or form lies close, and the other methods might prefer it. In r²SCAN, TASK and LAK it has a moment. In r²SCAN a band edge isn't well defined. In TASK and LAK other states lie between the host's edges, so the cell's own gap is narrower.", "TASK": 0.064, "LAK": 0.092}, {"member": "Si", "r²SCAN": -0.056, "TASK": -0.063, "LAK": -0.06}, {"member": "S", "r²SCAN": -0.021, "TASK": -0.027, "LAK": -0.024}, {"member": "Se", "r²SCAN": -0.013, "TASK": -0.018, "LAK": -0.016}, {"member": "Te", "r²SCAN": 0.0, "TASK": -0.006, "LAK": -0.004}], "agreement": {"margin": 0.01, "all methods": {"on_each_member's_sign": {"agree": 5, "disagree": 0, "too_close_to_tell": 1}, "on_each_pair's_order": {"agree": 12, "disagree": 0, "too_close_to_tell": 3}}, "LAK against TASK": {"on_each_member's_sign": {"agree": 5, "disagree": 0, "too_close_to_tell": 1}, "on_each_pair's_order": {"agree": 12, "disagree": 0, "too_close_to_tell": 3}, "mean_difference": 0.006, "mean_absolute_difference_as_percent_of_the_mean_size": 19.9, "mean_absolute_difference_in_changes_between_members_as_percent_of_their_mean_size": 21.9}, "r²SCAN against TASK": {"on_each_member's_sign": {"agree": 4, "disagree": 0, "too_close_to_tell": 1}, "on_each_pair's_order": {"agree": 7, "disagree": 0, "too_close_to_tell": 3}, "mean_difference": 0.0052, "mean_absolute_difference_as_percent_of_the_mean_size": 19.0, "mean_absolute_difference_in_changes_between_members_as_percent_of_their_mean_size": 8.9}}}, {"quantity": "the change in the gap once the lattice is free, in eV", "methods_and_checks": ["Plane-wave PAW calculations in VASP 6.6.1 (our patched build) of ordered supercells with the undoped lattice, on r²SCAN's structures (with rVV10 in a layered host), with no spin–orbit coupling. Our own script unfolds their bands onto the host's. None of these functionals has the carriers' dynamical screening, which narrows a real doped crystal's gap, and only the hybrid has part of their exchange. The gap's narrowing by carriers missed our check: for Si in β-Ga₂O₃ and Zn in GaAs, HSE06 gave only about 12% of that inferred from measurements, and the meta-GGAs about 5%. For 11 isovalent dopants in tetrahedral hosts and In₂O₃, HSE06's change of gap, with the lattice free, always had the measured sign, and a median error of 0.02 eV, or 18% (15 to 34% in the meta-GGAs). It missed our check on the differences between one host's dopants. The array's shape matters. For 147 dopants in two shapes of cell, scaled to one concentration, r²SCAN's change of gap differed by a median of 0.012 eV (28% of it), and for one in ten by over 0.04 eV, or more than its own size. The edges are the host's own, at Γ and at R, and each is the mean of any states that the dopant splits, at one k-point of the cell. Its own states, a split-off one or another valley may lie further into the gap. To that is added the undoped host's change of gap, in r²SCAN, under the strain that would free the doped cell."], "members": [{"member": "C", "r²SCAN": 0.01, "TASK": 0.007, "LAK": 0.005}, {"member": "O", "note": "Another site or form lies close, and the other methods might prefer it. In r²SCAN, TASK and LAK it has a moment. In r²SCAN a band edge isn't well defined. In TASK and LAK other states lie between the host's edges, so the cell's own gap is narrower.", "TASK": 0.067, "LAK": 0.095}, {"member": "Si", "r²SCAN": -0.057, "TASK": -0.065, "LAK": -0.062}], "agreement": {"margin": 0.01, "all methods": {"on_each_member's_sign": {"agree": 2, "disagree": 0, "too_close_to_tell": 1}, "on_each_pair's_order": {"agree": 3, "disagree": 0}}, "LAK against TASK": {"on_each_member's_sign": {"agree": 2, "disagree": 0, "too_close_to_tell": 1}, "on_each_pair's_order": {"agree": 3, "disagree": 0}, "mean_difference": 0.00967, "mean_absolute_difference_as_percent_of_the_mean_size": 23.7, "mean_absolute_difference_in_changes_between_members_as_percent_of_their_mean_size": 22.7}, "r²SCAN against TASK": {"on_each_member's_sign": {"agree": 1, "disagree": 0, "too_close_to_tell": 1}, "on_each_pair's_order": {"agree": 1, "disagree": 0}, "mean_difference": 0.0055, "mean_absolute_difference_as_percent_of_the_mean_size": 15.3, "mean_absolute_difference_in_changes_between_members_as_percent_of_their_mean_size": 6.9}}}, {"quantity": "the Fermi level's depth into the valence band, in eV", "methods_and_checks": ["Plane-wave PAW calculations in VASP 6.6.1 (our patched build) of ordered supercells with the undoped lattice, on r²SCAN's structures (with rVV10 in a layered host), with no spin–orbit coupling. Our own script unfolds their bands onto the host's. The rise of the absorption edge, or of the Fermi level over the valence edge, missed our check: for 10 donors in oxides and GaN, HSE06's was always above the measured one, by a median of 0.24 eV, or 82%, and the meta-GGAs' by 0.23 to 0.29 eV. It had the right order in 39 of the 41 pairs of one lab's samples that differ by over 0.05 eV. Between two shapes of cell, for 120 donors and acceptors in r²SCAN, the dopant's effect on the Fermi level differed by a median of 0.006 eV (2% of its depth), and for one in ten by over 0.04 eV (9%). Its effect on the mass differed by under 4% of the mass for nine in ten."], "members": [{"member": "C", "r²SCAN": 0.116, "TASK": 0.12, "LAK": 0.115}, {"member": "Si", "r²SCAN": 0.117, "TASK": 0.12, "LAK": 0.115}], "agreement": {"margin": 0.03, "all methods": {"on_each_member's_sign": {"agree": 2, "disagree": 0}, "on_each_pair's_order": {"agree": 0, "disagree": 0, "too_close_to_tell": 1}}, "TASK against r²SCAN": {"on_each_member's_sign": {"agree": 2, "disagree": 0}, "on_each_pair's_order": {"agree": 0, "disagree": 0, "too_close_to_tell": 1}, "mean_difference": 0.0035, "mean_absolute_difference_as_percent_of_the_mean_size": 3.0, "mean_absolute_difference_in_changes_between_members_as_percent_of_their_mean_size": null}, "LAK against r²SCAN": {"on_each_member's_sign": {"agree": 2, "disagree": 0}, "on_each_pair's_order": {"agree": 0, "disagree": 0, "too_close_to_tell": 1}, "mean_difference": -0.0015, "mean_absolute_difference_as_percent_of_the_mean_size": 1.3, "mean_absolute_difference_in_changes_between_members_as_percent_of_their_mean_size": null}}}, {"quantity": "the holes' optical mass, in free electron masses", "methods_and_checks": ["Plane-wave PAW calculations in VASP 6.6.1 (our patched build) of ordered supercells with the undoped lattice, on r²SCAN's structures (with rVV10 in a layered host), with no spin–orbit coupling. Our own script unfolds their bands onto the host's. The masses missed our check against measured plasma energies: for 10 pairs of host and dopant, HSE06's median error was 32%, and the meta-GGAs' 19 to 34%. In HSE06, Mo in In₂O₃ got no mass, and counts as a miss. P in Ge was within 1%, Sn in In₂O₃ about 10% too light, C in GaAs 45% too heavy, and Nb in SrTiO₃ 65% too light. Two labs' masses for Al in ZnO themselves differ by a factor of 1.8. Between two shapes of cell, for 120 donors and acceptors in r²SCAN, the dopant's effect on the Fermi level differed by a median of 0.006 eV (2% of its depth), and for one in ten by over 0.04 eV (9%). Its effect on the mass differed by under 4% of the mass for nine in ten."], "members": [{"member": "C", "r²SCAN": 0.468, "TASK": 0.465, "LAK": 0.485}, {"member": "Si", "r²SCAN": 0.488, "TASK": 0.489, "LAK": 0.509}], "agreement": {"margin": 0.04, "all methods": {"on_each_member's_sign": {"agree": 2, "disagree": 0}, "on_each_pair's_order": {"agree": 0, "disagree": 0, "too_close_to_tell": 1}}, "TASK against r²SCAN": {"on_each_member's_sign": {"agree": 2, "disagree": 0}, "on_each_pair's_order": {"agree": 0, "disagree": 0, "too_close_to_tell": 1}, "mean_difference": -0.001, "mean_absolute_difference_as_percent_of_the_mean_size": 0.4, "mean_absolute_difference_in_changes_between_members_as_percent_of_their_mean_size": null}, "LAK against r²SCAN": {"on_each_member's_sign": {"agree": 2, "disagree": 0}, "on_each_pair's_order": {"agree": 0, "disagree": 0, "too_close_to_tell": 1}, "mean_difference": 0.019, "mean_absolute_difference_as_percent_of_the_mean_size": 4.0, "mean_absolute_difference_in_changes_between_members_as_percent_of_their_mean_size": null}}}, {"quantity": "the holes' optical mass over that of the undoped host's rigid bands with as many, less one, in %", "methods_and_checks": ["Plane-wave PAW calculations in VASP 6.6.1 (our patched build) of ordered supercells with the undoped lattice, on r²SCAN's structures (with rVV10 in a layered host), with no spin–orbit coupling. Our own script unfolds their bands onto the host's. Between two shapes of cell, for 120 donors and acceptors in r²SCAN, the dopant's effect on the Fermi level differed by a median of 0.006 eV (2% of its depth), and for one in ten by over 0.04 eV (9%). Its effect on the mass differed by under 4% of the mass for nine in ten."], "members": [{"member": "C", "r²SCAN": 2.0, "TASK": 2.0, "LAK": 2.0}, {"member": "Si", "r²SCAN": 6.0, "TASK": 7.0, "LAK": 7.0}], "agreement": {"margin": 8.0, "all methods": {"on_each_member's_sign": {"agree": 0, "disagree": 0, "too_close_to_tell": 2}, "on_each_pair's_order": {"agree": 0, "disagree": 0, "too_close_to_tell": 1}}, "TASK against r²SCAN": {"on_each_member's_sign": {"agree": 0, "disagree": 0, "too_close_to_tell": 2}, "on_each_pair's_order": {"agree": 0, "disagree": 0, "too_close_to_tell": 1}, "mean_difference": 0.5, "mean_absolute_difference_as_percent_of_the_mean_size": null, "mean_absolute_difference_in_changes_between_members_as_percent_of_their_mean_size": null}, "LAK against r²SCAN": {"on_each_member's_sign": {"agree": 0, "disagree": 0, "too_close_to_tell": 2}, "on_each_pair's_order": {"agree": 0, "disagree": 0, "too_close_to_tell": 1}, "mean_difference": 0.5, "mean_absolute_difference_as_percent_of_the_mean_size": null, "mean_absolute_difference_in_changes_between_members_as_percent_of_their_mean_size": null}}}, {"quantity": "the lattice's mean linear strain over the dopants' density, in Å³", "methods_and_checks": ["r²SCAN in VASP 6.6.1 (our patched build): the stress of an ordered supercell, relaxed at the undoped lattice, over the host's stiffness. Against measured lattices, for 17 dopants in Si, Ge, diamond, GaAs, GaSb and two oxides, the median error in the strain over the dopants' density was 0.25 Å³, or 9%, with every sign right, which passed our check. In those oxides, Nb's in SrTiO₃ was 1% too large, and Sn's in In₂O₃ 37% too small. It has no layered host."], "members": [{"member": "C", "r²SCAN": -9.21}, {"member": "O", "note": "Another site or form lies close, and the other methods might prefer it. In r²SCAN, TASK and LAK it has a moment. In r²SCAN a band edge isn't well defined. In TASK and LAK other states lie between the host's edges, so the cell's own gap is narrower.", "r²SCAN": -3.31}, {"member": "Si", "r²SCAN": 0.17}]}, {"quantity": "the scattering potential for holes, in eV Å³", "methods_and_checks": ["Plane-wave PAW calculations in VASP 6.6.1 (our patched build) of ordered supercells with the undoped lattice, on r²SCAN's structures (with rVV10 in a layered host), with no spin–orbit coupling. Our own script unfolds their bands onto the host's. The array folds host states near the valence edge onto each other, and the dopant's self-consistent potential mixes them. The scattering potential is the root-mean-square matrix element between those that first become nearly level, about 0.17 eV from the edge and 0.48 Å⁻¹ apart, times the cell's volume. Where a second band is nearly level at the same wavevector, the mean includes the element with it too, which may be zero by symmetry. In the Born approximation the rate of scattering between them goes as its square. It isn't a mobility, and says nothing of scattering between other states. It's left out where the dopant mixes them strongly with further levels. It hasn't been checked against measurements."], "members": [{"member": "C", "r²SCAN": 9.0, "TASK": 9.0, "LAK": 9.0}, {"member": "Si", "r²SCAN": 51.0}]}, {"quantity": "the Fermi level's depth into the conduction band, in eV", "methods_and_checks": ["Plane-wave PAW calculations in VASP 6.6.1 (our patched build) of ordered supercells with the undoped lattice, on r²SCAN's structures (with rVV10 in a layered host), with no spin–orbit coupling. Our own script unfolds their bands onto the host's. The rise of the absorption edge, or of the Fermi level over the valence edge, missed our check: for 10 donors in oxides and GaN, HSE06's was always above the measured one, by a median of 0.24 eV, or 82%, and the meta-GGAs' by 0.23 to 0.29 eV. It had the right order in 39 of the 41 pairs of one lab's samples that differ by over 0.05 eV. Between two shapes of cell, for 120 donors and acceptors in r²SCAN, the dopant's effect on the Fermi level differed by a median of 0.006 eV (2% of its depth), and for one in ten by over 0.04 eV (9%). Its effect on the mass differed by under 4% of the mass for nine in ten."], "members": [{"member": "S", "r²SCAN": 0.341, "TASK": 0.341, "LAK": 0.295}, {"member": "Se", "r²SCAN": 0.352, "TASK": 0.36, "LAK": 0.309}, {"member": "Te", "r²SCAN": 0.349, "TASK": 0.359, "LAK": 0.307}], "agreement": {"margin": 0.03, "all methods": {"on_each_member's_sign": {"agree": 3, "disagree": 0}, "on_each_pair's_order": {"agree": 0, "disagree": 0, "too_close_to_tell": 3}}, "TASK against r²SCAN": {"on_each_member's_sign": {"agree": 3, "disagree": 0}, "on_each_pair's_order": {"agree": 0, "disagree": 0, "too_close_to_tell": 3}, "mean_difference": 0.006, "mean_absolute_difference_as_percent_of_the_mean_size": 1.7, "mean_absolute_difference_in_changes_between_members_as_percent_of_their_mean_size": null}, "LAK against r²SCAN": {"on_each_member's_sign": {"agree": 3, "disagree": 0}, "on_each_pair's_order": {"agree": 0, "disagree": 0, "too_close_to_tell": 3}, "mean_difference": -0.0437, "mean_absolute_difference_as_percent_of_the_mean_size": 12.6, "mean_absolute_difference_in_changes_between_members_as_percent_of_their_mean_size": null}}}, {"quantity": "the electrons' optical mass, in free electron masses", "methods_and_checks": ["Plane-wave PAW calculations in VASP 6.6.1 (our patched build) of ordered supercells with the undoped lattice, on r²SCAN's structures (with rVV10 in a layered host), with no spin–orbit coupling. Our own script unfolds their bands onto the host's. The masses missed our check against measured plasma energies: for 10 pairs of host and dopant, HSE06's median error was 32%, and the meta-GGAs' 19 to 34%. In HSE06, Mo in In₂O₃ got no mass, and counts as a miss. P in Ge was within 1%, Sn in In₂O₃ about 10% too light, C in GaAs 45% too heavy, and Nb in SrTiO₃ 65% too light. Two labs' masses for Al in ZnO themselves differ by a factor of 1.8. Between two shapes of cell, for 120 donors and acceptors in r²SCAN, the dopant's effect on the Fermi level differed by a median of 0.006 eV (2% of its depth), and for one in ten by over 0.04 eV (9%). Its effect on the mass differed by under 4% of the mass for nine in ten."], "members": [{"member": "S", "r²SCAN": 0.278, "TASK": 0.285, "LAK": 0.313}, {"member": "Se", "r²SCAN": 0.276, "TASK": 0.281, "LAK": 0.311}, {"member": "Te", "r²SCAN": 0.276, "TASK": 0.281, "LAK": 0.31}], "agreement": {"margin": 0.02, "all methods": {"on_each_member's_sign": {"agree": 3, "disagree": 0}, "on_each_pair's_order": {"agree": 0, "disagree": 0, "too_close_to_tell": 3}}, "TASK against r²SCAN": {"on_each_member's_sign": {"agree": 3, "disagree": 0}, "on_each_pair's_order": {"agree": 0, "disagree": 0, "too_close_to_tell": 3}, "mean_difference": 0.00567, "mean_absolute_difference_as_percent_of_the_mean_size": 2.0, "mean_absolute_difference_in_changes_between_members_as_percent_of_their_mean_size": null}, "LAK against r²SCAN": {"on_each_member's_sign": {"agree": 3, "disagree": 0}, "on_each_pair's_order": {"agree": 0, "disagree": 0, "too_close_to_tell": 3}, "mean_difference": 0.0347, "mean_absolute_difference_as_percent_of_the_mean_size": 12.5, "mean_absolute_difference_in_changes_between_members_as_percent_of_their_mean_size": null}}}, {"quantity": "the electrons' optical mass over that of the undoped host's rigid bands with as many, less one, in %", "methods_and_checks": ["Plane-wave PAW calculations in VASP 6.6.1 (our patched build) of ordered supercells with the undoped lattice, on r²SCAN's structures (with rVV10 in a layered host), with no spin–orbit coupling. Our own script unfolds their bands onto the host's. Between two shapes of cell, for 120 donors and acceptors in r²SCAN, the dopant's effect on the Fermi level differed by a median of 0.006 eV (2% of its depth), and for one in ten by over 0.04 eV (9%). Its effect on the mass differed by under 4% of the mass for nine in ten."], "members": [{"member": "S", "r²SCAN": 1.0, "TASK": 2.0, "LAK": 1.0}, {"member": "Se", "r²SCAN": 0.0, "TASK": 1.0, "LAK": 1.0}, {"member": "Te", "r²SCAN": 0.0, "TASK": 0.0, "LAK": 0.0}], "agreement": {"margin": 8.0, "all methods": {"on_each_member's_sign": {"agree": 0, "disagree": 0, "too_close_to_tell": 3}, "on_each_pair's_order": {"agree": 0, "disagree": 0, "too_close_to_tell": 3}}, "TASK against r²SCAN": {"on_each_member's_sign": {"agree": 0, "disagree": 0, "too_close_to_tell": 3}, "on_each_pair's_order": {"agree": 0, "disagree": 0, "too_close_to_tell": 3}, "mean_difference": 0.667, "mean_absolute_difference_as_percent_of_the_mean_size": null, "mean_absolute_difference_in_changes_between_members_as_percent_of_their_mean_size": null}, "LAK against r²SCAN": {"on_each_member's_sign": {"agree": 0, "disagree": 0, "too_close_to_tell": 3}, "on_each_pair's_order": {"agree": 0, "disagree": 0, "too_close_to_tell": 3}, "mean_difference": 0.333, "mean_absolute_difference_as_percent_of_the_mean_size": null, "mean_absolute_difference_in_changes_between_members_as_percent_of_their_mean_size": null}}}, {"quantity": "the rise of the vertical absorption edge with electrons, at the undoped lattice, in eV", "methods_and_checks": ["Plane-wave PAW calculations in VASP 6.6.1 (our patched build) of ordered supercells with the undoped lattice, on r²SCAN's structures (with rVV10 in a layered host), with no spin–orbit coupling. Our own script unfolds their bands onto the host's. None of these functionals has the carriers' dynamical screening, which narrows a real doped crystal's gap, and only the hybrid has part of their exchange. The rise of the absorption edge, or of the Fermi level over the valence edge, missed our check: for 10 donors in oxides and GaN, HSE06's was always above the measured one, by a median of 0.24 eV, or 82%, and the meta-GGAs' by 0.23 to 0.29 eV. It had the right order in 39 of the 41 pairs of one lab's samples that differ by over 0.05 eV."], "members": [{"member": "S", "r²SCAN": 0.259, "LAK": 0.137}, {"member": "Se", "r²SCAN": 0.278, "LAK": 0.158}, {"member": "Te", "r²SCAN": 0.289, "LAK": 0.169}], "agreement": {"margin": 0.03, "LAK against r²SCAN": {"on_each_member's_sign": {"agree": 3, "disagree": 0}, "on_each_pair's_order": {"agree": 0, "disagree": 0, "too_close_to_tell": 3}, "mean_difference": -0.121, "mean_absolute_difference_as_percent_of_the_mean_size": 43.8, "mean_absolute_difference_in_changes_between_members_as_percent_of_their_mean_size": null}}}, {"quantity": "the scattering potential for electrons, in eV Å³", "methods_and_checks": ["Plane-wave PAW calculations in VASP 6.6.1 (our patched build) of ordered supercells with the undoped lattice, on r²SCAN's structures (with rVV10 in a layered host), with no spin–orbit coupling. Our own script unfolds their bands onto the host's. The array folds host states near the conduction edge onto each other, and the dopant's self-consistent potential mixes them. The scattering potential is the root-mean-square matrix element between those that first become nearly level, about 0.00 eV from the edge and 1.11 Å⁻¹ apart, times the cell's volume. Where a second band is nearly level at the same wavevector, the mean includes the element with it too, which may be zero by symmetry. In the Born approximation the rate of scattering between them goes as its square. It isn't a mobility, and says nothing of scattering between other states. It's left out where the dopant mixes them strongly with further levels. It hasn't been checked against measurements."], "members": [{"member": "S", "r²SCAN": 120.0, "TASK": 120.0, "LAK": 140.0}, {"member": "Se", "r²SCAN": 73.0, "TASK": 77.0, "LAK": 87.0}, {"member": "Te", "r²SCAN": 13.0, "TASK": 10.0, "LAK": 9.0}], "agreement": {"margin": 10.0, "all methods": {"on_each_member's_sign": {"agree": 2, "disagree": 0, "too_close_to_tell": 1}, "on_each_pair's_order": {"agree": 3, "disagree": 0}}, "TASK against r²SCAN": {"on_each_member's_sign": {"agree": 2, "disagree": 0, "too_close_to_tell": 1}, "on_each_pair's_order": {"agree": 3, "disagree": 0}, "mean_difference": 0.333, "mean_absolute_difference_as_percent_of_the_mean_size": 3.4, "mean_absolute_difference_in_changes_between_members_as_percent_of_their_mean_size": 6.5}, "LAK against r²SCAN": {"on_each_member's_sign": {"agree": 2, "disagree": 0, "too_close_to_tell": 1}, "on_each_pair's_order": {"agree": 3, "disagree": 0}, "mean_difference": 10.0, "mean_absolute_difference_as_percent_of_the_mean_size": 18.4, "mean_absolute_difference_in_changes_between_members_as_percent_of_their_mean_size": 22.4}}}]}